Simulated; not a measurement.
{"formula": "LaCuSb2", "space_group": "P4/nmm", "property": "plasma frequency and Fermi velocity", "method": {"name": "r²SCAN+rVV10", "program": "The DFT code and BoltzTraP2 26.3.1", "known_error": "In our tests on 28 metals, its plasma frequencies missed the measured ones by 13% in the median and were mostly too high, most of all in the magnets Fe and FeSn, at 1.7 and 2.6 times the measured."}, "notes": ["BoltzTraP2 interpolated the bands from 1672 irreducible k-points. The sums over the Fermi surface are at 300 K, without spin–orbit coupling. The plasma frequency is Drude's, unscreened. All electrons are taken to have one mean free path λ, which isn't calculated. Correlations that make electrons heavier are left out."], "caution": "Some of these results are doubtful; see the notes after them.", "structure": {"origin_choice": 2, "cell": {"a": 4.365, "c": 10.387}, "sites": [["La", "2c", 0.25, 0.25, 0.2501], ["Cu", "2a", 0.75, 0.25, 0], ["Sb", "2b", 0.75, 0.25, 0.5], ["Sb", "2c", 0.25, 0.25, 0.856]], "relaxed_in": "r²SCAN+rVV10", "starting_structure": "a calculated one from the Materials Project"}, "values": {"plasma_frequency_eV": 4.84, "rms_fermi_velocity_1e5_m_per_s": 7.86, "resistivity_times_mean_free_path_1e-16_ohm_m2": 20.7, "lowest_plasma_frequency_eV": 1.57, "highest_plasma_frequency_eV": 5.82, "resistivity_times_mean_free_path_along_best_axis_1e-16_ohm_m2": 15.0, "resistivity_times_mean_free_path_along_worst_axis_1e-16_ohm_m2": 84.4}, "ground_state": {"method": "r²SCAN+rVV10", "program": "dft", "energy_above_hull_meV_per_atom": 0, "magnetic_order": "none"}, "notes_on_the_results": {"notes": ["The plasma frequency is 5.82 eV in the ab plane and 1.57 along c, with a root mean square of 4.84.", "The resistivity times λ is 15.0 × 10⁻¹⁶ Ω m² in the ab plane and 84.4 along c, with a harmonic mean of 20.7.", "A check of the slopes at some points suggests that the interpolation makes the plasma frequency about 4% too high."]}, "run_times": {"this_property": ["r²SCAN+rVV10 single point with band energies (8 atoms, 256 k-points, bands at 50 k-points): 14 s on 4 vCPUs (AMD EPYC).", "r²SCAN+rVV10 single point with band energies, 8 runs (8 atoms, 256 k-points): from 10 s (bands at 115 k-points) to 65 s (bands at 1,672 k-points) on 16 vCPUs, summing to 3.0 min.", "BoltzTraP2, band interpolation and Boltzmann transport, 5 runs (8 atoms, 5 bands): from 5 s (50 irreducible k-points) to 21 s (1,672 irreducible k-points) on 4 vCPUs (Intel Xeon), summing to 47 s.", "Together these used 52 vCPU-minutes."]}}